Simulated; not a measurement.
{"formula": "CaFe4(PO4)4", "space_group": "P1", "property": "band gap and magnetic moments under pressure", "method": {"name": "r²SCAN+U (U = 2.5 eV on Fe), from cells of slightly less and more volume with the shape and atoms relaxed, at 0 K", "program": "dft", "known_error": "In our tests of r²SCAN on nine mostly stiff crystals without moments, the gap's dE/d ln V was on average 1.0 eV from the measured one and its dE/dP 7 meV per GPa, though a soft crystal's error per GPa can be many times that, and those tests say nothing of a magnet's slopes."}, "notes": ["The remaining notes are on the crystal's structure and ground state.", "In our tests on oxides, the gap in r²SCAN with a U missed measured ones by 0.5 eV on average, and was about as often too wide as too narrow.", "r²SCAN+U can choose the wrong magnetic order, or give one to a crystal that really has none."], "caution": "Some of these results are doubtful; see the notes after them.", "structure": {"cell": {"a": 5.371, "b": 8.455, "c": 8.719, "alpha": 93.58, "beta": 93.69, "gamma": 102.97}, "sites": [["Ca", "1a", -0.0054, -0.0029, -0.0012], ["Fe", "1a", 0.2915, 0.6819, 0.0133], ["Fe", "1a", 0.3842, 0.2408, 0.4971], ["Fe", "1a", 0.7477, 0.7901, 0.5145], ["Fe", "1a", 0.7084, 0.3201, 0.0139], ["P", "1a", 0.1943, 0.3231, 0.1717], ["P", "1a", 0.2482, 0.852, 0.3388], ["P", "1a", 0.7403, 0.6687, 0.8386], ["P", "1a", 0.884, 0.1785, 0.6746], ["O", "1a", 0.0284, 0.7482, 0.8577], ["O", "1a", 0.1674, 0.2538, 0.6548], ["O", "1a", 0.1601, 0.4764, 0.0969], ["O", "1a", 0.1737, 0.8458, 0.1658], ["O", "1a", 0.3004, 0.0281, 0.4086], ["O", "1a", 0.325, 0.3682, 0.3361], ["O", "1a", 0.3512, 0.2256, 0.0761], ["O", "1a", 0.4889, 0.7829, 0.3579], ["O", "1a", 0.6107, 0.7915, 0.9272], ["O", "1a", 0.6435, 0.6485, 0.6661], ["O", "1a", 0.7182, 0.2749, 0.5876], ["O", "1a", 0.6636, 0.5065, 0.9074], ["O", "1a", 0.8209, 0.9992, 0.6102], ["O", "1a", 0.8423, 0.1802, 0.846], ["O", "1a", 0.922, 0.2115, 0.1684], ["O", "1a", 1.0317, 0.7477, 0.4204]], "relaxed_in": "r²SCAN+U (U = 2.5 eV on Fe)", "starting_structure": "a calculated one from the Alexandria database"}, "values": {"gap_slope_with_pressure_meV_per_GPa": -58.5, "gap_slope_with_log_volume_eV": 0.79, "least_direct_gap_slope_with_log_volume_eV": 1.52, "log_moment_slope_with_log_volume": 0.03, "hydrostatic_bulk_modulus_GPa": 13.4}, "ground_state": {"method": "r²SCAN+U", "program": "dft", "energy_above_hull_meV_per_atom": 74, "band_gap_eV": 1.21, "magnetic_order": "ferrimagnetic"}, "notes_on_the_results": {"notes": ["With 2% less and more volume (steps of 0.02 in ln V), and the shape and atoms relaxed, in the same magnetic order, the pressure changes by +0.28 and −0.26 GPa, which is a bulk modulus of 13.4 GPa. Each 1% of volume changes a by 0.26%, b by 0.41% and c by 0.26%, and the angles too.", "The r²SCAN+U gap changes by −14 meV when squeezed and by +18 meV when stretched, so dE/d ln V is 0.79 eV and dE/dP is −58.5 meV per GPa.", "The least direct gap changes by −28 meV when squeezed and by +33 meV when stretched, so its dE/d ln V is 1.52 eV and its dE/dP is −113.2 meV per GPa.", "The integral of the spin density's size, which is 0.71 μB per atom, changes by −0.05% when squeezed and by +0.05% when stretched, so d ln m/d ln V is 0.03.", "A slope of under 1 eV in the volume is within the method's error, so even its sign is unsure.", "The remaining notes are on the crystal's structure and ground state.", "The crystal's relaxation moved far from the starting structure.", "Its opposed Fe moments are equal, as in an antiferromagnet, and it counts as ferrimagnetic only because no symmetry relates their sites."]}, "run_times": {"this_property": ["r²SCAN+U relaxation in a fixed cell, 11 runs (25 atoms, 112 k-points, spin-polarised): from 3.5 min (4 steps) to 6.8 min (7 steps) on 16 vCPUs (AMD EPYC), summing to 61 min.", "r²SCAN+U single point with band energies, 3 runs (25 atoms, 112 k-points, spin-polarised): from 93 s (bands at 68 k-points) to 1.8 min (bands at 69 k-points) on 16 vCPUs (AMD EPYC), summing to 4.8 min.", "Together these used 17 vCPU-hours."]}}